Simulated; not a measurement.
{"formula": "Y2HfS5", "space_group": "Pnma", "property": "orbital make-up of the electronic states", "method": {"name": "r²SCAN, with Löwdin's projections of the states", "program": "our DFT code", "known_error": "In our tests on 61 crystals, our DFT code and VASP agreed within 0.05 eV on a centre and 1 point on a share nine times in ten, but another choice of orbitals often changes a share by 10 to 60% of itself, and typically moves a centre by 0.1 eV, or by 0.3 for an early metal's d and 0.7 for a metal's p."}, "notes": ["Our DFT code projects the states on free atoms' orbitals, made orthogonal by Löwdin's method, and our own script averages over energy, so counts and shares are approximate.", "A shell's centre is the mean energy of the middle 80% of its filled states, over all its element's atoms, and its marks are the means around their 10% and 90% points. Its count includes its share of the bonds, so a formally empty shell has one too.", "Energies are from the valence-band top, and states are counted down to −17 eV. A shell may have gaps between its marks, so its centre is a mean and needn't be a level. Weight in a distant band can pull a mark far out, and the centre too.", "The shares of the highest filled and the lowest empty state are means over any states that are degenerate with them. Those within 0.3 eV can differ, since a flatter band nearby can outweigh that state.", "The rest of the states lies in shells that aren't named, such as most elements' outer s, or in no orbital, as between the atoms. Most metals' empty p shells aren't projected on, so their neighbours' counts and shares take in part of that weight.", "The d shell of Y is wide enough to take in part of the neighbours' states, so its weight in the filled states can be too high.", "These states are calculated without spin–orbit coupling, which would split Hf 5d.", "The remaining notes are on the crystal's structure and ground state.", "The gap in r²SCAN is typically 20 to 30% too narrow, by our tests."], "structure": {"cell": {"a": 11.546, "b": 7.736, "c": 7.257}, "sites": [["Y", "8d", 0.1788, 0.0026, 0.0217], ["Hf", "4c", 0.4946, 0.25, 0.0749], ["S", "4c", 0.2069, 0.25, 0.3109], ["S", "4c", 0.3192, 0.25, 0.8326], ["S", "4c", 0.4965, 0.25, 0.4466], ["S", "8d", 0.0933, 0.0357, 0.6602]], "relaxed_in": "r²SCAN", "starting_structure": "a measured one from the Crystallography Open Database"}, "values": {"filled_shells": {"Y 4d": {"electrons_per_atom": 1.8, "centre_eV": null, "lower_mark_eV": null, "upper_mark_eV": -1.1}, "Hf 5d": {"electrons_per_atom": 2.6, "centre_eV": null, "lower_mark_eV": null, "upper_mark_eV": -1.1}, "S 3p": {"electrons_per_atom": 4.7, "centre_eV": -2.56, "lower_mark_eV": -4.5, "upper_mark_eV": -0.8}}, "shares_within_0.3_eV_of_the_valence_band_top_percent": {"S 3p": 90, "Hf 5d": 4, "Y 4d": 3, "the rest": 3}, "shares_within_0.3_eV_of_the_conduction_band_bottom_percent": {"Y 4d": 65, "Hf 5d": 14, "S 3p": 10, "the rest": 11}, "shares_of_the_highest_filled_state_percent": {"S 3p": 95, "Y 4d": 2, "Hf 5d": 1, "the rest": 2}, "shares_of_the_lowest_empty_state_percent": {"Y 4d": 72, "S 3p": 9, "Hf 5d": 8, "the rest": 11}}, "ground_state": {"method": "r²SCAN", "program": "our DFT code", "energy_above_hull_meV_per_atom": 12, "magnetic_order": "none"}, "notes_on_the_results": {"notes": ["Part of Y 4d lies far down, among the s bands, which pull its lower mark down to −12.2 eV, and can pull its centre too, which comes out at −3.85 eV, so neither is given as a value.", "Part of Hf 5d lies far down, among the s bands, which pull its lower mark down to −11.6 eV, and can pull its centre too, which comes out at −3.82 eV, so neither is given as a value."]}, "run_times": {"this_property": ["Our DFT code, r²SCAN single point with density of states (32 atoms, 48 k-points, 280-point k-mesh for the density of states): 71 s on 16 vCPUs (AMD EPYC)."]}}